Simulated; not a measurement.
{"formula": "Pt2InS3", "space_group": "P-3m1", "property": "relaxed structure and formation energy", "method": {"name": "r²SCAN", "program": "our DFT code", "known_error": "On compounds other than oxides and halides in our tests, it missed measured formation enthalpies by 0.06 eV per atom and volumes by 1.6% on average. Its competing phases and elements may have used any of our builds. Put on one zero, their energies agreed within 0.13 meV per atom in nine of ten, but about one magnetic run in fifty ended in another state."}, "notes": ["A learned potential took the relaxation's first steps, and DFT finished it. No distortion of lower symmetry was looked for, except any that an order of spins or orbitals brings, so the crystal may be unstable against one.", "The values with spin–orbit coupling rest on a further run, with no atom moved. All the others leave it out. In our tests on six compounds, our DFT code and VASP differed by 0.01 eV per atom on average in the coupling's effect on the formation energy.", "The hull is built from a list of measured and predicted phases of these elements, in the same method. Most of those were relaxed by a learned potential and then loosely by DFT, which in a few left the potential's cell as it was.", "In our tests the cohesive energies of 22 transition metals missed by 0.4 eV per atom on average, and a compound carries its elements' errors in proportion.", "The states at the Fermi level are averaged over about 0.1 eV.", "A label such as Pt1 counts that element's sites, in the structure's order.", "The formation energy is relative to fcc Pt, tetragonal In and orthorhombic S₈.", "Our list of phases has no other structure of this formula, so none was compared."], "structure": {"cell": {"a": 7.231, "c": 5.167}, "sites": [["Pt", "1a", 0, 0, 0], ["Pt", "3e", 0.5, 0, 0], ["In", "2d", "1/3", "2/3", 0.377], ["S", "6i", 0.1727, 0.8273, 0.7728]], "relaxed_in": "r²SCAN", "before_relaxation": {"source": "a calculated one, made by putting other elements into a structure from the Materials Project or the Crystallography Open Database and relaxing it with the learned potential PET-OMat", "space_group": "P-3m1", "cell": {"a": 7.255, "c": 5.327}, "sites": [["Pt", "1a", 0, 0, 0], ["Pt", "3e", 0.5, 0, 0], ["In", "2d", "1/3", "2/3", 0.3786], ["S", "6i", 0.1722, 0.8278, 0.781]]}}, "values": {"formation_energy_eV_per_atom": -0.53, "energy_above_hull_meV_per_atom": 95, "cohesive_energy_eV_per_atom": 4.3, "band_gap_eV": 0.0, "states_at_fermi_level_per_eV_per_atom": 0.26, "unenhanced_sommerfeld_coefficient_mJ_per_K2_per_mol_of_atoms": 0.61, "density_g_per_cm3": 8.53, "volume_Å3_per_atom": 19.49, "magnetic_order": "none", "formation_energy_with_spin_orbit_eV_per_atom": -0.518, "band_gap_with_spin_orbit_eV": 0.0, "states_at_fermi_level_with_spin_orbit_per_eV_per_atom": 0.27, "dimensions_of_bonding": 3, "is_polar": false, "nearest_neighbours_Å": {"Pt–S": 2.36, "Pt–In": 2.85}, "neighbours": {"Pt1": "6 S at 2.46 Å [PtS₆ octahedron, angles 81 to 99°]", "Pt2": "4 S at 2.36 Å and 2 In at 2.85 Å [PtS₄ square, angles 85 to 95°]", "In": "3 Pt at 2.85 Å and 3 S at 2.87 Å", "S": "3 Pt (2 at 2.36 and 1 at 2.46 Å) and 1 In at 2.87 Å"}, "shortest_distances_of_other_pairs_Å": {"Pt–Pt": 3.62}, "lowest_mixture_of_other_formulas": [{"formula": "PtS", "space_group": "P4_2/mmc", "share_of_atoms": 0.583, "formation_energy_eV_per_atom": -0.546, "structure_is_from": "the Materials Project"}, {"formula": "In2S3", "space_group": "I4_1/amd", "share_of_atoms": 0.347, "formation_energy_eV_per_atom": -0.767, "structure_is_from": "the Materials Project"}, {"formula": "Pt3In2", "space_group": "P6_3/mmc", "share_of_atoms": 0.069, "formation_energy_eV_per_atom": -0.583, "structure_is_from": "the Materials Project"}], "energy_above_that_mixture_meV_per_atom": 95}, "repeats": [{"of": "relaxation and ground state", "report": ["VASP relaxed Pt₂InS₃ again in r²SCAN, from our DFT code's structure but with its own starting spins, with VASP's own PAW files and energies of the elements. Our DFT code's values are in brackets.", "It has space group P-3m1, with a = 7.232 Å (7.231 Å), c = 5.171 Å (5.167 Å), and no atom shifted by more than 0.004 Å within the cell.", "Formation energy: −0.534 eV per atom (−0.530).", "Volume: 19.52 Å³ per atom (19.49).", "Gap: 0.00 eV (0.00)."], "run_times": {"this_calculation": ["The learned potential PET-OMat, finite-difference Hessian to precondition DFT's relaxation (12 atoms): 11 s on 4 vCPUs (AMD EPYC)."]}}], "notes_on_the_results": {"notes": ["Through its 6 S, Pt1 shares edges with 6 Pt, and corners with 6 In. Through its 4 S, Pt2 shares edges with 2 Pt and 2 In, and corners with 4 Pt (Pt–S–Pt 100°). Through its 3 S, In shares edges with 3 Pt, and corners with 3 Pt.", "The relaxed crystal is itself among the listed phases, one built by analogy with a form of TlPt₂S₃.", "No lower state came from starting with parallel or opposed spins.", "Its electrons could fill whole bands, but these overlap the next by at least 0.78 eV."]}, "run_times": {"relaxation_and_ground_state": ["Our DFT code, r²SCAN single point, 12 runs: from 5 s (12 atoms, 175 k-points, light settings) to 1.9 min (24 atoms, 144 k-points, spin-polarised, light settings) on 4 vCPUs, summing to 5.0 min.", "Our DFT code, r²SCAN relaxation (12 atoms, 175 k-points, 6 steps): 19 s on 4 vCPUs (Intel Xeon 6975P-C).", "Our DFT code, r²SCAN single point with band energies, 4 runs (12 atoms, 243 k-points): from 10 s (bands at 27 k-points) to 52 s (bands at 142 k-points) on 4 vCPUs, summing to 1.8 min.", "Our DFT code, r²SCAN single point with density of states (12 atoms, 96 k-points, 768-point k-mesh for the density of states): 15 s on 4 vCPUs (Intel Xeon 6975P-C).", "Our DFT code, r²SCAN+SOC single point with density of states (12 atoms, 96 k-points, 768-point k-mesh for the density of states): 3 s on one H100 GPU.", "Together these used 29 vCPU-minutes and 3 s of an H100."]}}